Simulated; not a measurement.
{"formula": "BiTaO4", "space_group": "I4_1/a", "property": "dielectric response", "method": {"name": "r²SCAN perturbation theory, at 0 K", "program": "dft", "known_error": "In our tests of r²SCAN on salts of Pb or Bi, without spin–orbit coupling, the static permittivity was typically 17% from the measured one and up to 68% (12 crystals), and no electronic permittivity under 10 was compared with a measurement."}, "notes": ["The indices and the reflectance, at normal incidence, hold well below the gap and above the vibrations, and the polarisability is by Clausius and Mossotti's relation. A single permittivity is a mean over directions, and the single index and the reflectance follow from the mean electronic permittivity. The principal indices are listed lowest first, and the birefringence is their spread.", "Tensors have x along a and y in the plane of a and b, and a Born tensor is that of the atom at its site's listed position, with a row for each direction of the field.", "The listed frequencies are harmonic, at Γ and transverse, with each degenerate set given once. Stability away from Γ wasn't calculated.", "The remaining notes are on the crystal's structure and ground state.", "With spin–orbit coupling a gap in r²SCAN is usually too narrow, so it needn't be nearer the real one than the gap without."], "caution": "Some of these results are doubtful; see the notes after them.", "values": {"static_permittivity": 38.0, "electronic_permittivity": 5.46, "ionic_permittivity": 32.5, "refractive_index": 2.34, "principal_refractive_indices": [2.272, 2.368, 2.368], "birefringence": 0.095, "reflectance_below_the_gap": 0.16, "electronic_polarisability_Å3_per_formula_unit": 11.4, "static_permittivity_tensor": [[33.4, 0, 0], [0, 33.4, 0], [0, 0, 47.0]], "electronic_permittivity_tensor": [[5.61, 0, 0], [0, 5.61, 0], [0, 0, 5.16]], "born_charges_e": [{"site": "Bi", "mean": 5.45, "tensor": [[5.42, -0.19, 0], [0.19, 5.42, 0], [0, 0, 5.5]]}, {"site": "Ta", "mean": 5.62, "tensor": [[5.96, 0.22, 0], [-0.22, 5.96, 0], [0, 0, 4.95]]}, {"site": "O", "mean": -2.77, "tensor": [[-2.6, 1.14, -0.15], [1.15, -3.09, 1.05], [-0.14, 0.94, -2.61]]}], "infrared_active_frequencies_cm-1": [63, 87, 128, 173, 281, 384, 608, 639], "permittivity_that_each_adds": [9.07, 1.29, 12.8, 3.71, 2.45, 0.67, 2.03, 0.51], "other_optical_frequencies_cm-1": [60, 75, 116, 126, 222, 239, 269, 316, 318, 381, 405, 488, 632, 645, 805, 808], "highest_polar_longitudinal_frequency_cm-1": 786}, "measured": ["Measured on BiTaO4 (phase not stated): static permittivity 43.5 (ceramic, microwave frequency)."], "structure": {"origin_choice": 2, "cell": {"a": 5.324, "c": 11.322}, "sites": [["Bi", "4a", 0, 0.25, 0.125], ["Ta", "4b", 0, 0.25, 0.625], ["O", "16f", 0.1718, 0.0073, 0.7137]], "relaxed_in": "r²SCAN", "starting_structure": "a calculated one from the Alexandria database"}, "ground_state": {"method": "r²SCAN", "program": "dft", "energy_above_hull_meV_per_atom": 66, "magnetic_order": "none"}, "notes_on_the_results": {"notes": ["The k-mesh may be coarse for the vibrations. It wasn't refined further, since a small error in their forces would change the static permittivity by under 4%.", "Of the 32.5 that the ions add to the mean permittivity, 12.8 comes from the vibration at 128 cm⁻¹ (kinetic energy 51% O, 38% Bi and 10% Ta), 9.07 from that at 63 cm⁻¹ (51% Bi and 40% Ta) and 3.71 from that at 173 cm⁻¹ (92% O). The polar vibrations' mean frequency, weighted by what each adds and taken over inverse squares, is 97 cm⁻¹.", "The lowest optical vibration's kinetic energy is 73% Ta, 14% O and 12% Bi, and the highest one's 100% O.", "The structure's symmetry forbids piezoelectricity.", "The remaining notes are on the crystal's structure and ground state.", "The crystal lies 66 meV per atom above another structure of this formula, a measured one (COD 1532721) in space group Pnna.", "Without spin–orbit coupling, a wide gap in r²SCAN of an oxide of Bi is typically within about 10% of the measured edge of absorption."]}, "run_times": {"this_property": ["r²SCAN DFPT Γ-point phonons, permittivity and Born charges with their ground state (12 atoms, 75 k-points, further k-points of its own for the field's response): 36 s on 16 vCPUs (Intel Xeon)."]}}